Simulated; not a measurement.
{"formula": "TiSbSe3", "space_group": "Pnma", "property": "electric field gradients and quadrupole couplings", "method": {"name": "r²SCAN+rVV10", "program": "dft", "known_error": "In our tests on 74 crystals, none a known magnet or with a U, 83 quadrupole couplings lay typically 10% from the measured ones, but small ones can be far off, and in four salts with nearly degenerate d orbitals Fe's Mössbauer splittings were mostly 1.6 to 3 times too large."}, "notes": ["The gradients are for atoms at rest. Vzz is the tensor's principal value of largest size. A coupling is the size of eQVzz/h, for the isotope's tabulated quadrupole moment Q (Stone, IAEA, INDC(NDS)-0833, 2021). A site's number counts its element's sites in the structure's order.", "Spin–orbit coupling is left out, which can move the gradients at and beside Sb. In our tests it moved some heavy elements' by next to nothing, and Bi's in Bi₂Se₃ by over half.", "The gradients are those of the magnetic state, whose order, uneven filling of the orbitals or slight distortion can give a site a gradient or an asymmetry that the structure's symmetry forbids. Where it makes a site's atoms differ, the largest is given. An NQR line leaves out the hyperfine field of that order, which would split it.", "The remaining notes are on the crystal's structure and ground state.", "r²SCAN+rVV10 can give a metal moments that are too large, or that the real one lacks, and can choose the wrong order."], "caution": "Some of these results are doubtful; see the notes after them.", "values": {"sites": {"Ti": {"Vzz_1e21_V_per_m2": -4.39, "asymmetry": 0.2, "isotope": "49Ti", "quadrupole_coupling_size_MHz": 26.2, "highest_NQR_line_MHz": 5.59}, "Sb": {"Vzz_1e21_V_per_m2": -21.4, "asymmetry": 0.26, "Vzz_axis": "at 42° to its shortest bond (to Se)", "isotope": "121Sb", "quadrupole_coupling_size_MHz": 281, "highest_NQR_line_MHz": 83.3}, "Se1": {"Vzz_1e21_V_per_m2": 0.68, "asymmetry": 0.93}, "Se2": {"Vzz_1e21_V_per_m2": 20.8, "asymmetry": 0.23}, "Se3": {"Vzz_1e21_V_per_m2": -29.0, "asymmetry": 0.09}}}, "structure": {"cell": {"a": 9.087, "b": 3.777, "c": 14.263}, "sites": [["Ti", "4c", 0.1309, 0.25, 0.0408], ["Sb", "4c", 0.032, 0.25, 0.6497], ["Se", "4c", 0.0146, 0.25, 0.8812], ["Se", "4c", 0.1748, 0.25, 0.4878], ["Se", "4c", 0.2823, 0.25, 0.2035]], "relaxed_in": "r²SCAN+rVV10", "starting_structure": "a calculated one from the Alexandria database"}, "ground_state": {"method": "r²SCAN+rVV10", "program": "dft", "energy_above_hull_meV_per_atom": 45, "magnetic_order": "ferromagnetic", "kind_of_order_is_decided_in_this_method": false}, "notes_on_the_results": {"notes": ["By Löwdin's projections, Sb's p orbital along the axis of Vzz holds 0.98 electrons, and the two across it 0.78 each on average. These counts move charge from anions to cations, so they compare only between sites with like neighbours, and to about 0.03 electron. In our tests such counts followed large changes of a gradient, but not always those of about 10%.", "At Ti, Se1, Se2 and Se3, a coarser mesh of k-points may change the gradient by up to a quarter, or by 0.04 × 10²¹ V/m² where it is small.", "Where the asymmetry is near 1, Vzz's sign and axis say little.", "The remaining notes are on the crystal's structure and ground state.", "The magnetic order is undecided, since the lowest states are too close to rank with confidence.", "The ground state's bands, in r²SCAN+rVV10, touch or overlap only slightly, and that functional can close a real gap."]}, "run_times": {"this_property": ["r²SCAN+rVV10 single point with electric field gradients, 2 runs (20 atoms, spin-polarised): 95 s (198 k-points) and 2.4 min (360 k-points) on 16 vCPUs (AMD EPYC).", "r²SCAN+rVV10 single point (20 atoms, 216 k-points, spin-polarised): 2.1 min on 16 vCPUs (AMD EPYC).", "Together these used 96 vCPU-minutes."]}}